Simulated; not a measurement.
{"material": "amorphous Al₆₆Hf₂₈Si₆ oxynitride with 18% N", "family": "amorphous high-κ oxides", "design": {"base": "Al", "second": "Si", "second_percent": 6, "third": "Hf", "third_percent": 28, "fourth": null, "fourth_percent": 0, "nitrogen": 18}, "nominal_atomic_percent": {"Al": 26.07, "Hf": 11.06, "N": 10.89, "O": 49.62, "Si": 2.37}, "method": "One cell of this glass, which learned potentials quenched from the melt and DFT then relaxed. One cell's values scatter about the glass's. Springs kept the hot anions from pairing. So fast a quench leaves more disorder than a real glass has, and the composition may really crystallise or unmix. VASP then calculated the cells in r²SCAN+rVV10 at one k-point, without spin. A cell counts as relaxed if no force is over 0.15 eV/Å. A learned potential proposes how the ions follow a strain or a field, and directions in which it slides are pinned. That can leave one cell's modulus a fifth too high. The moduli are Voigt's averages, an upper bound. Neighbours are counted within 1.32 times the cation's usual distance to its three nearest anions, and their means are over the cations. The mean bond length averages each kind of bond's median. The formation energy is from the elements' crystals and molecules, whose runs had their own cutoff and k-meshes, with no correction. The electrons' responses are plain r²SCAN's. The spectrum is of independent electrons on a finer mesh, with the empty bands raised by HSE06's shift. Tauc's line is fitted where α is 30,000 to 200,000 per cm, and no gap is given where it ends well below the cells' lowest transitions. The index is at 633 nm, from ε∞ in a finite field, with that spectrum's dispersion.", "check_against_measurements": {"summary": "Against measurements on dense films and bulk glasses of oxides and oxynitrides, this method's mean error, and its root-mean-square error in a change, were: density 1% low and 5% (45 cases); Young's modulus 18% low and 21% (29 cases); index 1% high and 3% (34 cases); dielectric constant κ 3% low and 37% (76 cases); Tauc gap 13% low and 23% (31 cases, and 1 with no value). Over amorphous materials of all sorts, they were 1% high and 2% for 50 bond lengths, and 1% high and 13% for 53 coordination numbers. No formation energy or thermal conductivity was compared.", "properties": {"density": {"bar": "met", "least_change_taken_as_resolved": "12%"}, "Young's modulus": {"bar": "missed, with an error in a change of 21% (23% among films), against a bar of 11% and 64% for predicting no change", "least_change_taken_as_resolved": "26%"}, "refractive index": {"bar": "missed, with an error in a change of 4.1% among films, against a bar of 3.5% and 19% for predicting no change", "least_change_taken_as_resolved": "7%"}, "dielectric constant κ": {"bar": "missed, with an error in a change of 37% (45% among films), against a bar of 15% and 90% for predicting no change", "least_change_taken_as_resolved": "57%"}, "Tauc gap": {"bar": "missed, with an error in a change of 23%, against a bar of 9% and 39% for predicting no change", "least_change_taken_as_resolved": "26%"}, "mean bond length": {"bar": "missed, with an error in a change of 2.7% among films, against a bar of 2% and 22% for predicting no change", "least_change_taken_as_resolved": "4%"}, "mean coordination number": {"bar": "missed, with an error in a change of 13% (15% among films), against a bar of 10% and 69% for predicting no change", "least_change_taken_as_resolved": "17%"}}}, "atoms_in_the_cell": {"Al": 27, "Hf": 11, "N": 11, "O": 50, "Si": 2}, "density_g_per_cm3": 5.193, "youngs_modulus_gpa": 139.204, "mean_coordination": 4.775, "mean_bond_length_angstrom": 1.913, "formation_energy_ev_per_atom": -2.938, "static_dielectric_constant": 11.353, "refractive_index": 1.879, "tauc_gap_ev": 4.984, "bulk_modulus_gpa": 106.054, "shear_modulus_gpa": 54.324, "electronic_dielectric_constant": 3.442, "hse06_gap_between_levels_at_gamma_ev": 4.543, "failures": [], "structure_from_the_learned_potential": {"cubic_cell_side_angstrom": 10.592, "positions_angstrom": {"Al": [[10.154, 5.679, 10.002], [1.479, 4.39, 3.208], [10.564, 8.34, 1.148], [6.231, 0.532, 3.0], [2.372, 6.641, 8.653], [0.032, 3.734, 5.413], [0.647, 3.918, 8.147], [3.282, 7.41, 1.28], [6.709, 4.644, 9.183], [3.148, 6.774, 4.486], [2.86, 3.4, 5.31], [3.814, 4.289, 7.949], [5.754, 9.177, 4.85], [5.569, 3.02, 1.159], [6.241, 4.394, 5.665], [0.622, 0.849, 7.745], [6.14, 9.911, 7.741], [2.833, 1.12, 10.448], [4.868, 7.484, 9.874], [7.83, 1.453, 5.442], [5.256, 5.696, 2.972], [8.47, 2.091, 8.223], [5.075, 1.673, 5.91], [6.426, 8.098, 1.909], [0.774, 1.151, 4.693], [0.15, 8.285, 8.602], [2.284, 9.906, 2.399]], "Hf": [[8.129, 10.46, 0.152], [3.255, 4.403, 0.205], [8.066, 7.52, 9.621], [5.231, 7.174, 6.816], [8.797, 5.763, 3.23], [8.648, 9.495, 6.841], [8.584, 5.924, 6.652], [3.372, 1.814, 2.74], [3.255, 9.963, 8.232], [8.932, 3.386, 0.612], [10.574, 8.449, 4.266]], "N": [[10.151, 7.559, 10.183], [1.649, 2.667, 3.838], [3.845, 2.447, 0.641], [9.662, 2.211, 4.909], [6.727, 8.652, 6.367], [1.828, 0.822, 1.34], [4.82, 8.504, 8.323], [7.758, 0.712, 7.136], [3.286, 6.566, 10.246], [0.724, 10.368, 3.39], [9.939, 10.054, 0.991]], "O": [[9.459, 9.846, 5.175], [1.513, 3.562, 6.469], [1.705, 7.717, 4.722], [7.442, 9.43, 8.991], [3.529, 6.02, 7.422], [2.389, 3.896, 8.945], [4.355, 3.492, 6.518], [7.7, 8.42, 0.776], [9.316, 5.35, 1.098], [4.368, 8.018, 5.2], [6.821, 6.51, 2.648], [9.238, 7.678, 7.709], [6.355, 9.234, 3.209], [8.319, 3.649, 2.702], [5.191, 5.447, 4.707], [9.253, 7.044, 5.045], [5.849, 0.345, 4.884], [6.986, 3.683, 0.234], [10.239, 2.275, 7.872], [10.276, 9.958, 8.156], [1.379, 0.527, 6.217], [8.625, 1.659, 9.967], [7.858, 1.137, 3.617], [0.789, 5.865, 8.607], [6.315, 6.491, 9.687], [4.932, 4.321, 9.264], [4.942, 8.117, 0.941], [6.501, 5.598, 7.075], [1.886, 8.334, 8.262], [1.864, 4.756, 1.566], [3.751, 10.254, 10.039], [6.741, 0.498, 1.274], [8.519, 5.625, 9.026], [3.793, 1.968, 4.778], [1.833, 8.396, 1.585], [3.834, 6.819, 2.843], [9.956, 4.601, 6.814], [7.457, 3.461, 8.112], [7.838, 4.986, 4.967], [10.386, 3.902, 9.877], [2.638, 5.04, 4.448], [10.51, 4.829, 3.938], [9.931, 7.52, 2.596], [3.83, 10.458, 2.921], [4.869, 4.627, 1.653], [5.456, 2.154, 2.708], [9.901, 1.948, 2.019], [6.544, 2.674, 5.555], [4.791, 0.474, 7.308], [1.99, 0.946, 8.851]], "Si": [[0.255, 0.542, 1.869], [8.958, 2.31, 3.364]]}}, "structure_relaxed_by_dft": {"cubic_cell_side_angstrom": 10.579, "positions_angstrom": {"Al": [[10.151, 5.671, 10.004], [1.478, 4.378, 3.199], [10.541, 8.341, 1.154], [6.232, 0.55, 2.987], [2.361, 6.625, 8.636], [0.046, 3.729, 5.412], [0.649, 3.914, 8.142], [3.279, 7.405, 1.276], [6.709, 4.649, 9.173], [3.138, 6.761, 4.47], [2.856, 3.381, 5.298], [3.809, 4.277, 7.934], [5.736, 9.178, 4.83], [5.58, 2.996, 1.161], [6.237, 4.384, 5.678], [0.626, 0.842, 7.74], [6.117, 9.888, 7.726], [2.843, 1.105, 10.431], [4.86, 7.477, 9.851], [7.794, 1.414, 5.42], [5.254, 5.684, 2.978], [8.463, 2.096, 8.201], [5.074, 1.678, 5.907], [6.42, 8.093, 1.902], [0.763, 1.133, 4.692], [0.141, 8.28, 8.595], [2.272, 9.896, 2.407]], "Hf": [[8.104, 10.46, 0.133], [3.278, 4.388, 0.197], [8.053, 7.51, 9.623], [5.217, 7.154, 6.767], [8.789, 5.769, 3.235], [8.618, 9.479, 6.847], [8.573, 5.898, 6.67], [3.368, 1.812, 2.74], [3.248, 9.938, 8.209], [8.925, 3.38, 0.615], [10.541, 8.443, 4.279]], "N": [[10.145, 7.549, 10.176], [1.632, 2.657, 3.849], [3.873, 2.421, 0.625], [9.648, 2.208, 4.913], [6.699, 8.64, 6.345], [1.831, 0.832, 1.341], [4.811, 8.487, 8.294], [7.734, 0.713, 7.138], [3.277, 6.557, 10.23], [0.708, 10.35, 3.377], [9.911, 10.058, 0.979]], "O": [[9.442, 9.863, 5.187], [1.529, 3.556, 6.472], [1.688, 7.691, 4.7], [7.429, 9.414, 8.971], [3.524, 6.008, 7.408], [2.393, 3.875, 8.94], [4.368, 3.491, 6.501], [7.691, 8.432, 0.777], [9.313, 5.351, 1.106], [4.349, 8.019, 5.162], [6.815, 6.511, 2.652], [9.213, 7.664, 7.71], [6.345, 9.246, 3.188], [8.303, 3.662, 2.703], [5.201, 5.469, 4.724], [9.238, 7.037, 5.055], [5.881, 0.36, 4.882], [6.978, 3.676, 0.232], [10.231, 2.269, 7.86], [10.254, 9.948, 8.154], [1.381, 0.509, 6.211], [8.613, 1.672, 9.946], [7.859, 1.14, 3.591], [0.789, 5.839, 8.599], [6.31, 6.481, 9.698], [4.934, 4.316, 9.247], [4.937, 8.108, 0.936], [6.49, 5.598, 7.082], [1.873, 8.313, 8.239], [1.872, 4.721, 1.555], [3.737, 10.214, 10.028], [6.721, 0.557, 1.25], [8.511, 5.609, 9.027], [3.785, 1.948, 4.777], [1.826, 8.387, 1.583], [3.826, 6.792, 2.83], [9.963, 4.594, 6.806], [7.462, 3.478, 8.083], [7.833, 4.982, 4.975], [10.37, 3.89, 9.866], [2.651, 5.019, 4.431], [10.501, 4.823, 3.937], [9.898, 7.533, 2.605], [3.817, 10.441, 2.938], [4.877, 4.608, 1.659], [5.445, 2.168, 2.73], [9.889, 1.963, 2.015], [6.544, 2.671, 5.538], [4.779, 0.473, 7.288], [1.992, 0.937, 8.842]], "Si": [[0.25, 0.549, 1.855], [8.952, 2.327, 3.37]]}}, "run_times": ["melt and quench on the learned potential PET-MAD-S 1.6 (with VASP's single points, to correct its pressure), 6 runs (99 to 101 atoms): 5,499 to 7,587 s each on 4 vCPUs (AMD EPYC).", "r²SCAN+rVV10 relaxation in VASP, 6 runs (99 to 101 atoms): 293 to 428 s each on 16 vCPUs (AMD EPYC, Intel Xeon).", "r²SCAN response to a field in VASP, 4 runs (99 to 101 atoms): 444 to 823 s each on 16 vCPUs (AMD EPYC, Intel Xeon).", "r²SCAN+rVV10 force constants in VASP, 4 runs (99 to 101 atoms): 504 to 853 s each on 16 vCPUs (AMD EPYC, Intel Xeon).", "r²SCAN+rVV10 elastic constants in VASP, 6 runs (99 to 101 atoms): 667 to 1,095 s each on 16 vCPUs (AMD EPYC, Intel Xeon).", "HSE06 levels in VASP, 4 runs (99 to 101 atoms): 128 to 161 s each on 16 vCPUs (AMD EPYC).", "r²SCAN optical spectrum in VASP, 4 runs (99 to 101 atoms): 448 to 863 s each on 16 vCPUs (AMD EPYC, Intel Xeon)."]}